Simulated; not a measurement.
{"formula": "HfNiIrGa", "space_group": "F-43m", "property": "magnetic ground state among collinear orders", "method": {"name": "r²SCAN", "program": "dft", "known_error": "On metals of V to Ni other than oxides and halides in our tests, it told rightly whether a magnet has a net moment or is an antiferromagnet in 82 of 96, made strong magnets' net moments 14% too large on average, and gave moments to 13 of 22 that have no magnetic order. Its competing phases and elements may have used any of our builds. Put on one zero, their energies agreed within 0.13 meV per atom in nine of ten, but about one magnetic run in fifty ended in another state."}, "notes": ["The moments are spins alone, and a site's is that within a sphere whose radius is about 0.4 of its atom's shortest bond.", "The values with spin–orbit coupling rest on a further run, with no atom moved and the spins started along c. All the others leave it out.", "Plain r²SCAN's moments in the antiferromagnetic metals that we tested were about right where the measured ones are large, but 1 to 2 μB too high where those are about 2 μB or less. Plain r²SCAN also gives moments, small or large, to many metals that have no magnetic order."], "caution": "Some of these results are doubtful; see the notes after them.", "structure": {"cell": {"a": 6.197}, "sites": [["Hf", "4a", 0, 0, 0], ["Ni", "4c", 0.25, 0.25, 0.25], ["Ir", "4d", 0.75, 0.75, 0.75], ["Ga", "4b", 0.5, 0.5, 0.5]], "relaxed_in": "r²SCAN", "starting_structure": "a calculated one from the Alexandria database"}, "values": {"magnetic_order": "antiferromagnetic", "kind_of_order_is_decided_in_this_method": true, "net_moment_μB_per_formula_unit": 0.0, "site_moments_μB": {"Ni": [0.64, -0.64]}, "with_spin_orbit": {"sizes_of_spin_moments_μB": {"Ni": 0.63}}, "without_it_on_the_same_k_points": {"sizes_of_spin_moments_μB": {"Ni": 0.62}}, "list_of_orders": [{"order": "the ground state's order (spins opposed in half of the Ni–Ni pairs at 4.38 Å)", "energy_meV_per_magnetic_atom": -42}, {"order": "no moments", "energy_meV_per_magnetic_atom": 0}]}, "ground_state": {"method": "r²SCAN", "program": "dft", "energy_above_hull_meV_per_atom": 56}, "notes_on_the_results": {"notes": ["By their coarse meshes of k-points, the list's energies can be several meV off.", "Spins are opposed in half of the Ni–Ni pairs at 4.38 Å and in all at 6.20 Å. The spins form alternating (111) layers, 3.6 Å apart.", "This is the lowest state found from nine collinear starts. The list's distances and energies, per Ni, are from rougher runs with fewer k-points, on the structure relaxed from parallel spins. With the full k-points, and relaxed only where that promised a gain, this state lies 41 meV per Ni below the state without moments. Relaxing this order promised next to no gain, so its structure is the one to which the parallel start relaxed.", "Spin–orbit coupling takes the ground state's density of states at the Fermi level from 0.16 to 0.22 per eV per atom."]}}